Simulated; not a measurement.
{"formula": "AlCrSbO6", "space_group": "P4_2nm", "property": "surface energy and band edges", "of": {"face": "(1 0 0)", "termination": "3 O, with AlCrSb at 0.88 Å beneath it as cut"}, "method": {"name": "r²SCAN+U (U = 1 eV on Cr) on a slab, with HSE06 for the band edges that are marked so", "program": "dft", "known_error": "Magnets with a gap are untested, and on ten faces of other crystals ionisation energies were on average 0.8 eV too low in r²SCAN and 0.4 eV off in HSE06, and up to 1.7 and 1.1 too low. No slab in those tests had a U."}, "notes": ["The slab was started in the crystal's magnetic order, and no other was tried at the face.", "The band edges are the crystal's own, and leave out the face's states in the gap.", "The moments are sizes, for each element's outermost atoms, however deep those lie. Each is within a sphere whose radius is about 0.4 of its atom's shortest bond, so a change in that bond at the face changes the value by that alone.", "The cut breaks 5.0 Al–O (1.90 Å), 5.0 Cr–O (1.90 Å) and 5.0 Sb–O (1.97 Å) bonds per nm², for the two new faces together.", "The slab is bare and stoichiometric. A learned potential (PET-OMat) chose its cut and starting positions, from which r²SCAN+U relaxed it, with its middle held. A reconstruction may have been missed.", "The values leave out spin–orbit coupling.", "The remaining notes are on the crystal's structure and ground state.", "r²SCAN+U can choose the wrong magnetic order, or give one to a crystal that really has none."], "caution": "Some of these results are doubtful; see the notes after them.", "values": {"surface_energy_J_per_m2": 1.42, "ionisation_energy_eV": 8.02, "electron_affinity_eV": 7.28, "ionisation_energy_hse06_eV": 8.88, "electron_affinity_hse06_eV": 6.8, "gap_at_face_eV": 0.3, "filled_surface_states_above_valence_top_eV": 0.45, "tensile_surface_stress_averaged_over_directions_N_per_m": 1.6, "outer_atoms_move_out_from_slab_middle_A": {"O": 0.1}, "moment_within_spheres_of_topmost_atoms_μB": {"Cr": 1.62}, "their_moment_within_spheres_in_the_crystal_μB": {"Cr": 1.76}}, "structure": {"cell": {"a": 4.482, "c": 8.913}, "sites": [["Al", "2a", 0, 0, 0], ["Cr", "2a", 0, 0, 0.3313], ["Sb", "2a", 0, 0, 0.6642], ["O", "4c", 0.1893, 0.1893, 0.1632], ["O", "4c", 0.1998, 0.1998, 0.8365], ["O", "4c", 0.2001, 0.2001, 0.494]], "relaxed_in": "r²SCAN+U (U = 1 eV on Cr)", "starting_structure": "a calculated one from the Alexandria database", "slab": {"atoms": 180, "thickness_A": 22.4, "surface_cell": {"a": 8.96, "b": 9.98, "gamma": 116.7}}}, "ground_state": {"method": "r²SCAN+U", "program": "dft", "energy_above_hull_meV_per_atom": 21, "magnetic_order": "antiferromagnetic"}, "notes_on_the_results": {"notes": ["In HSE06 the crystal and the slab may have their open shells in different states, so its band edges are less sure.", "In the slab's middle, the orbitals that have a U started from the crystal's own filling. Near its faces they went on from a thinner slab's, which had started from that too. The free atoms were slightly shaken. Some or all of the outer Cr ions ended in another filling than the crystal's. The outer ions' other fillings weren't searched, and one may lie lower.", "The remaining notes are on the crystal's structure and ground state.", "In our tests on oxides of tetravalent or pentavalent Cr, so narrow a gap in r²SCAN with a U was typically a quarter of HSE06's. So it may be several times too narrow, though the only one that we could set against measurement was too wide."]}, "run_times": {"this_property": ["The learned potential PET-OMat, first guess at the structure, which DFT may not use (36 atoms): 11 s on 4 vCPUs (Intel Xeon).", "The learned potential PET-OMat, screening and relaxations of candidate slabs, 7 runs: from 9 s (at most 96 atoms) to 7.8 min (at most 200 atoms, 8 faces) on 16 vCPUs, summing to 20 min.", "r²SCAN+U relaxation in a fixed cell, 6 runs (spin-polarised): from 2.0 min (36 atoms, 96 k-points, 6 steps) to 28 min (216 atoms, 8 k-points, cell with vacuum, 7 steps) on 16 vCPUs, summing to 70 min.", "r²SCAN+U single point, 14 runs (spin-polarised): from 41 s (36 atoms, 96 k-points) to 13 min (180 atoms, 12 k-points, cell with vacuum) on 16 vCPUs (AMD EPYC), summing to 64 min.", "r²SCAN+U single point, 2 runs (spin-polarised, cell with vacuum): 15 min (108 atoms, 81 k-points) and 19 min (180 atoms, 42 k-points) on 32 vCPUs (AMD EPYC).", "r²SCAN+U single point with band energies, 3 runs (spin-polarised): from 26 s (36 atoms, 75 k-points, bands at 1 k-point) to 22 min (216 atoms, 10 k-points, bands at 17 k-points, cell with vacuum) on 16 vCPUs (AMD EPYC), summing to 36 min.", "r²SCAN+U single point with band energies (36 atoms, 32 k-points, bands at 1 k-point, spin-polarised): 34 s on 4 vCPUs (AMD EPYC).", "HSE06 single point with band energies (36 atoms, 32 k-points, bands at 4 k-points, spin-polarised): 2.3 min on 16 vCPUs (AMD EPYC).", "HSE06 single point, with its SCF unconverged (144 atoms, 3 k-points, spin-polarised, cell with vacuum): 39 min on 32 vCPUs (Intel Xeon).", "HSE06 single point, 2 runs (spin-polarised, cell with vacuum): 1.9 h (108 atoms, 4 k-points) and 4.2 h (144 atoms, 3 k-points) on 32 vCPUs.", "Together these used 285 vCPU-hours.", "These runs were for 4 cuts of its faces together."]}}